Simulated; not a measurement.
{"formula": "HoSe", "space_group": "Fm-3m", "property": "orbital make-up of the electronic states", "method": {"name": "r²SCAN, with Löwdin's projections of the states", "program": "our DFT code", "known_error": "In our tests on 61 crystals, our DFT code and VASP agreed within 0.05 eV on a centre and 1 point on a share nine times in ten, but another choice of orbitals often changes a share by 10 to 60% of itself, and typically moves a centre by 0.1 eV, or by 0.3 for an early metal's d and 0.7 for a metal's p."}, "notes": ["Our DFT code projects the states on free atoms' orbitals, made orthogonal by Löwdin's method, and our own script averages over energy, so counts and shares are approximate.", "A shell's centre is the mean energy of the middle 80% of its filled states, over all its element's atoms, and its marks are the means around their 10% and 90% points. Its count includes its share of the bonds, so a formally empty shell has one too.", "Energies are from the Fermi level, and states are counted down to −17 eV. A shell may have gaps between its marks, so its centre is a mean and needn't be a level. Weight in a distant band can pull a mark far out, and the centre too.", "Densities of states are of both spins, and are converged to about 5%, except beside narrow peaks and in dips. Those at the Fermi level are averaged over about 0.1 eV, so beside a steep edge they take in its tail.", "The rest of the states lies in shells that aren't named, such as most elements' outer s, or in no orbital, as between the atoms. Most metals' empty p shells aren't projected on, so their neighbours' counts and shares take in part of that weight.", "The d shell of Ho is wide enough to take in part of the neighbours' states, so its weight in the filled states and at the Fermi level can be too high.", "These states are calculated without spin–orbit coupling, which would split Se 4p.", "The remaining notes are on the crystal's structure and ground state.", "A real form can lie above another if it is made at high pressure or temperature. DFT can also misrank two forms, as r²SCAN puts rutile above anatase, and hcp Co above bcc.", "Ho is calculated as trivalent, with its 4f electrons held in the core, so their moment and levels are left out. Its PAW file is pslibrary's, regenerated with an added f projector that was set by agreement with VASP."], "caution": "The crystal's structure or ground state is in some doubt; see the notes after the results.", "values": {"filled_shells": {"Ho 5d": {"electrons_per_atom": 2.3, "centre_eV": null, "lower_mark_eV": null, "upper_mark_eV": -0.3}, "Se 4p": {"electrons_per_atom": 4.5, "centre_eV": -5.46, "lower_mark_eV": -6.7, "upper_mark_eV": -4.4}}, "states_at_the_fermi_level_per_eV_per_atom": 0.46, "mean_states_per_eV_per_atom_in_ranges_from_the_fermi_level": {"−1.5 to 0 eV": 0.29, "−0.3 to 0 eV": 0.44, "0 to 0.3 eV": 0.48, "0 to 1.5 eV": 0.62}, "shares_at_the_fermi_level_percent": {"Ho 5d": 82, "Se 4p": 8, "the rest": 9}, "states_at_the_fermi_level_per_eV_per_atom_of_its_element": {"Ho 5d": 0.76, "Se 4p": 0.078}}, "structure": {"cell": {"a": 5.701}, "sites": [["Ho", "4a", 0, 0, 0], ["Se", "4b", 0.5, 0.5, 0.5]], "relaxed_in": "r²SCAN", "starting_structure": "a measured one from the Crystallography Open Database"}, "ground_state": {"method": "r²SCAN", "program": "our DFT code", "energy_above_hull_meV_per_atom": 7, "magnetic_order_without_4f_moments": "none"}, "notes_on_the_results": {"notes": ["Part of Ho 5d lies far down, among the s bands, which pull its lower mark down to −11.5 eV, and can pull its centre too, which comes out at −4.08 eV, so neither is given as a value.", "Within 1.5 eV of the Fermi level the density of states, per eV and atom and averaged over about 0.1 eV, is highest (0.80) at the upper end of that range. Within 1.5 eV of the Fermi level it is lowest (0.15) at the lower end of that range.", "The remaining notes are on the crystal's structure and ground state.", "The crystal lies 7 meV per atom above another structure of this formula, one from OQMD in space group P6_3/mmc."]}, "run_times": {"this_property": ["Our DFT code, r²SCAN single point with density of states (2 atoms, 11×11×11 k-mesh, 20×20×20 k-mesh for the density of states): 7 s on 4 vCPUs (AMD EPYC)."]}}